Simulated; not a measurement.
{"material": "amorphous Ge₂₁As₉Se₇₀", "nominal_atomic_percent": {"As": 9.0, "Ge": 21.0, "Se": 70.0}, "how_its_cells_were_made": "A learned potential (a NEP) cooled 6 melts of about 100 atoms (starting temperature 1200 K) at 0.7 K/ps, under 0.3 GPa, and another, PET-MAD, annealed them. VASP, in r²SCAN+rVV10 without spin, then relaxed each glass's atoms and volume at 0 K. The melts were cooled under a load, which was chosen to bring six trial glasses near their measured densities. So fast a quench leaves more disorder than a real glass has, and the composition may really crystallise or unmix.", "cell": "Number 4 of 6. One cell's values scatter about the glass's.", "atoms_in_the_cell": {"As": 10, "Ge": 21, "Se": 71}, "structure": {"method": "A learned potential's quench, last relaxed in r²SCAN+rVV10 by our DFT code.", "cubic_cell_side_angstrom": 14.561, "positions_angstrom": {"As": [[10.24, 6.84, 9.81], [4.31, 6.35, 12.03], [4.74, 4.39, 9.09], [2.48, 5.43, 7.13], [0.9, 14.25, 6.46], [0.61, 9.33, 7.81], [8.72, 3.74, 5.84], [12.39, 9.32, 0.63], [7.0, 8.67, 1.95], [3.01, 7.84, 4.42]], "Ge": [[1.14, 4.91, 12.47], [8.45, 10.16, 10.03], [9.76, 10.31, 2.78], [10.24, 2.89, 11.87], [13.05, 1.62, 5.35], [4.12, 13.7, 1.92], [3.29, 11.61, 10.67], [11.48, 2.2, 8.31], [5.47, 5.8, 0.72], [14.45, 6.75, 5.42], [2.33, 2.49, 10.96], [6.03, 11.86, 7.96], [12.38, 4.5, 3.13], [5.54, 2.56, 1.63], [10.32, 14.48, 1.5], [4.93, 9.99, 2.32], [3.83, 13.56, 5.65], [13.27, 5.65, 0.49], [13.34, 12.98, 0.22], [11.64, 9.55, 8.83], [6.47, 13.35, 11.16]], "Se": [[3.0, 9.21, 1.13], [14.24, 7.79, 0.88], [7.43, 0.52, 12.48], [5.98, 12.6, 5.69], [7.16, 4.34, 9.29], [4.35, 3.95, 6.76], [1.33, 4.5, 10.15], [12.05, 14.46, 8.46], [1.46, 4.99, 5.0], [12.25, 8.04, 10.56], [3.52, 7.6, 6.75], [11.4, 2.45, 3.82], [2.21, 2.96, 13.3], [4.04, 3.86, 2.98], [12.25, 6.05, 4.92], [1.85, 12.27, 5.4], [11.44, 8.67, 2.75], [0.72, 8.74, 4.44], [0.61, 1.1, 4.45], [0.67, 9.37, 10.27], [3.81, 11.17, 8.41], [9.09, 4.77, 12.33], [6.4, 6.51, 2.79], [9.31, 0.82, 11.03], [7.23, 11.2, 11.8], [1.07, 0.54, 10.3], [10.61, 12.15, 3.94], [4.73, 0.75, 0.3], [12.63, 0.03, 1.81], [9.03, 13.83, 3.37], [13.95, 0.63, 11.92], [9.76, 12.76, 14.24], [0.6, 14.12, 13.74], [9.64, 1.92, 0.46], [6.83, 2.34, 5.18], [11.6, 2.17, 13.74], [4.15, 13.56, 11.71], [14.46, 4.22, 2.01], [5.83, 12.09, 1.68], [7.45, 10.0, 7.87], [7.92, 9.47, 4.01], [8.5, 8.02, 11.02], [3.2, 5.28, 1.27], [6.89, 13.84, 8.9], [2.47, 11.16, 14.51], [9.3, 1.99, 7.36], [12.05, 14.13, 6.14], [8.95, 10.61, 0.53], [6.44, 3.83, 14.41], [3.96, 0.52, 3.83], [11.08, 5.29, 1.29], [14.23, 7.1, 7.77], [13.69, 11.08, 1.61], [13.2, 10.7, 7.48], [7.78, 5.43, 7.34], [4.26, 9.92, 4.61], [5.86, 7.39, 13.6], [13.29, 3.14, 7.12], [10.45, 11.39, 9.74], [1.99, 12.68, 1.7], [12.05, 3.24, 10.33], [3.04, 0.41, 7.35], [0.91, 11.68, 10.55], [10.25, 8.04, 7.67], [7.52, 2.09, 2.94], [4.55, 2.25, 10.17], [3.95, 9.83, 12.09], [13.37, 5.09, 12.77], [2.23, 6.9, 13.18], [4.39, 8.14, 10.47], [11.75, 12.58, 13.04]]}}, "density": {"method": "The volume that VASP's r²SCAN+rVV10 gave after the learned potential's quench.", "known_error": "It was about 4% under the measured density in 32 chalcogenide glasses and films.", "g_per_cm3": 4.24}, "thermal_conductivity": {"method": "Calculated by the harmonic theory of Allen and Feldman, in r²SCAN+rVV10 without spin, by our plane-wave PAW DFT code. That relaxed the cell's atoms again at its volume, to 0.003 eV/Å, and found its force constants by perturbation theory, at 300 eV and Γ. They were interpolated to 4×4×4 wavevectors, with the long-ranged forces of the Born charges. A mode's diffusivity sums its couplings to the others by the heat flux, and we gave that sum's delta function a Gaussian's standard deviation of 0.38 meV, which is four spacings of the lower half of the modes. The modes have Bose–Einstein statistics, and the structure is frozen at every temperature. Anharmonicity, the long free paths of sound waves, any electrons' heat and a film's interfaces are left out.", "known_error": "It usually reads low, and it failed its check on changes. For about 35 chalcogenide glasses and films at room temperature, it gave a median of about 0.75 of the measured value, and 0.6 to 1.15 for eight in ten. Most bulk selenides read about 0.7, as did Ge₂Sb₂Te₅, the best-measured film, while one laboratory's films and two Te-rich glasses mostly read high. It followed the changes among bulk Ge–Ga–Se glasses, but among like tellurides it did worse than assuming none. Other temperatures are unchecked, and many such glasses soften or crystallise below 600 K.", "at_300_k_w_per_m_k": 0.15, "along_x_y_and_z_at_300_k_w_per_m_k": [0.16, 0.157, 0.133], "by_temperature_w_per_m_k": {"100 K": 0.135, "150 K": 0.143, "200 K": 0.147, "250 K": 0.149, "300 K": 0.15, "400 K": 0.151, "500 K": 0.152, "600 K": 0.152}}, "dielectric_response": {"method": "Perturbation theory in r²SCAN+rVV10 by our DFT code, on one shifted k-point, with the ions' part from the harmonic modes at Γ. One soft mode can dominate that part in a cell.", "known_error": "These weren't checked against measurements, and defect levels in a quenched cell's gap can inflate them. In 99 chalcogenide cells the electronic constant was a median 6% above that of a method in VASP, and the static one 9%.", "electronic_dielectric_constant": 6.79, "static_dielectric_constant": 9.32, "mean_born_charges_e": {"As": 1.52, "Ge": 2.46, "Se": -0.94}}, "run_times": ["r²SCAN+rVV10 relaxation, perturbation theory with a field and Allen–Feldman sums in our DFT code (102 atoms): 1,695 s on 16 vCPUs (AMD EPYC)."]}